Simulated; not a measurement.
{"formula": "La2RhPdAs2O2", "space_group": "P-4m2", "property": "orbital make-up of the electronic states", "method": {"name": "r²SCAN, with Löwdin's projections of the states", "program": "our DFT code", "known_error": "In our tests on 61 crystals, our DFT code and VASP agreed within 0.05 eV on a centre and 1 point on a share nine times in ten, but another choice of orbitals often changes a share by 10 to 60% of itself, and typically moves a centre by 0.1 eV, or by 0.3 for an early metal's d and 0.7 for a metal's p."}, "notes": ["Our DFT code projects the states on free atoms' orbitals, made orthogonal by Löwdin's method, and our own script averages over energy, so counts and shares are approximate.", "A shell's centre is the mean energy of the middle 80% of its filled states, over all its element's atoms, and its marks are the means around their 10% and 90% points. Its count includes its share of the bonds, so a formally empty shell has one too.", "What a shell has below the lowest energy that is counted, as in the 2s bands of N, O and F, is left out, so its count can be short.", "Energies are from the Fermi level, and states are counted down to −12 eV, or −17 for As 4s. A shell may have gaps between its marks, so its centre is a mean and needn't be a level. Weight in a distant band can pull a mark far out, and the centre too.", "Densities of states are of both spins, and are converged to about 5%, except beside narrow peaks and in dips. Those at the Fermi level are averaged over about 0.1 eV, so beside a steep edge they take in its tail.", "The rest of the states lies in shells that aren't named, such as most elements' outer s, or in no orbital, as between the atoms. Most metals' empty p shells aren't projected on, so their neighbours' counts and shares take in part of that weight.", "The d shell of La is wide enough to take in part of the neighbours' states, so its weight in the filled states and at the Fermi level can be too high.", "The f shell of La is empty in the free atom, so its count is mixed in from other states, and its weight in the filled states and at the Fermi level depends much on the projection."], "structure": {"cell": {"a": 4.196, "c": 8.438}, "sites": [["La", "2g", 0, 0.5, 0.3619], ["Rh", "1a", 0, 0, 0], ["Pd", "1b", 0.5, 0.5, 0], ["As", "2g", 0, 0.5, 0.8475], ["O", "1c", 0.5, 0.5, 0.5], ["O", "1d", 0, 0, 0.5]], "relaxed_in": "r²SCAN", "starting_structure": "a calculated one from the Open Quantum Materials Database"}, "values": {"filled_shells": {"La 5d": {"electrons_per_atom": 1.4, "centre_eV": -4.34, "lower_mark_eV": -6.0, "upper_mark_eV": -1.5}, "La 4f": {"electrons_per_atom": 0.2, "centre_eV": -3.54, "lower_mark_eV": -4.8, "upper_mark_eV": -0.8}, "Rh 4d": {"electrons_per_atom": 8.3, "centre_eV": -2.96, "lower_mark_eV": -5.2, "upper_mark_eV": -0.9}, "Pd 4d": {"electrons_per_atom": 9.2, "centre_eV": -3.97, "lower_mark_eV": -5.6, "upper_mark_eV": -1.9}, "As 4s": {"electrons_per_atom": 1.6, "centre_eV": -11.89, "lower_mark_eV": -12.4, "upper_mark_eV": -7.4}, "As 4p": {"electrons_per_atom": 3.5, "centre_eV": -3.97, "lower_mark_eV": -5.8, "upper_mark_eV": -0.9}, "O 2p": {"electrons_per_atom": 4.7, "centre_eV": -4.25, "lower_mark_eV": -5.0, "upper_mark_eV": -3.4}}, "states_at_the_fermi_level_per_eV_per_atom": 0.4, "mean_states_per_eV_per_atom_in_ranges_from_the_fermi_level": {"−1.5 to 0 eV": 0.28, "−0.3 to 0 eV": 0.46, "0 to 0.3 eV": 0.4, "0 to 1.5 eV": 0.39}, "shares_at_the_fermi_level_percent": {"As 4p": 34, "Rh 4d": 30, "Pd 4d": 14, "La 5d": 11, "La 4f": 3, "O 2p": 2, "As 4s": 1, "the rest": 6}, "states_at_the_fermi_level_per_eV_per_atom_of_its_element": {"La 5d": 0.17, "La 4f": 0.05, "Rh 4d": 0.95, "Pd 4d": 0.45, "As 4s": 0.013, "As 4p": 0.53, "O 2p": 0.033}}, "ground_state": {"method": "r²SCAN", "program": "our DFT code", "energy_above_hull_meV_per_atom": 16, "magnetic_order": "none"}, "notes_on_the_results": {"notes": ["Within 1.5 eV of the Fermi level the density of states, per eV and atom and averaged over about 0.1 eV, is highest (0.61) at +0.90 eV. It stays above half of that from −0.58 to +1.13 eV. Within 1.5 eV of the Fermi level it is lowest (0.094) at −1.05 eV."]}, "run_times": {"this_property": ["Our DFT code, r²SCAN single point with density of states (8 atoms, 405 k-points, 2,048-point k-mesh for the density of states): 20 s on 16 vCPUs (AMD EPYC)."]}}